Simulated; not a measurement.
{"formula": "AlAsO4", "space_group": "P3_121", "property": "Seebeck coefficient against doping and temperature", "of": {"carriers": "electrons"}, "method": {"name": "Boltzmann equation at a constant relaxation time, on HSE06's bands with spin–orbit coupling, as our own script fitted them to its levels and r²SCAN's", "program": "The DFT code and BoltzTraP2 26.3.1", "known_error": "In our only tests with gaps over 1 eV in r²SCAN, on three oxides and TiCoSb, whose gaps reach 2.2 eV, it fell short of all 14 measured coefficients, typically by a third. Our checks add no k-points between the lines that a note describes, so a value can occasionally be off by several times what they show, above all where many bands cross near an edge, as in a supercell."}, "notes": ["Each mass is that of one parabolic band with as many electrons and the same conductivity or Seebeck coefficient.", "The values without an axis are for grains of all orientations side by side.", "While one sign of carrier conducts, the coefficient depends on how the relaxation time changes with energy, and not on its length. The second set of values has scattering in proportion to the density of states, which in doped crystals missed measurements by more, nearly always falling short, and sometimes had the wrong sign.", "The highest power factor is sought among the dopings of 10¹⁷ to 10²¹ per cm³ that give the coefficient the carriers' own sign, and leave the Fermi level within 0.5 eV of the gap.", "Doping only moves the Fermi level in the static crystal's bands, which is crude at 10²¹ per cm³. Phonon drag and polarons are left out, and whether the crystal can be so doped or so heated isn't calculated.", "The remaining notes are on the crystal's structure and ground state.", "The gap in r²SCAN is typically 20 to 30% too narrow, by our tests."], "values": {"net_doping_per_cm3": [1e+18, 1e+19, 1e+20, 1e+21], "seebeck_coefficient_microvolt_per_K": {"300 K": [-401, -210, -67, null], "600 K": [-491, -296, -122, null], "900 K": [-545, -348, -164, null]}, "seebeck_coefficient_with_scattering_by_density_of_states_microvolt_per_K": {"300 K": [-357, -170, -43, null], "600 K": [-444, -250, -86, null], "900 K": [-496, -299, -121, null]}, "seebeck_coefficient_by_axis_microvolt_per_K": {"a": {"300 K": [-401, -210, -67, null], "600 K": [-491, -296, -122, null], "900 K": [-545, -348, -164, null]}, "c": {"300 K": [-402, null, -67, null], "600 K": [-492, -296, -123, null], "900 K": [-545, -348, -164, null]}}, "conductivity_over_relaxation_time_1e18_per_ohm_m_s": {"300 K": [0.057, 0.57, 5.4, null], "600 K": [0.055, 0.55, 5.3, null], "900 K": [0.054, 0.54, 5.2, null]}, "conductivity_over_relaxation_time_by_axis_1e18_per_ohm_m_s": {"a": {"300 K": [0.056, 0.55, 5.3, null], "600 K": [0.054, 0.54, 5.2, null], "900 K": [0.053, 0.53, 5.1, null]}, "c": {"300 K": [0.059, null, 5.6, null], "600 K": [0.057, 0.57, 5.5, null], "900 K": [0.056, 0.56, 5.4, null]}}, "fermi_level_above_the_conduction_band_bottom_eV": {"300 K": [-0.05, 0.01, 0.15, null], "600 K": [-0.17, -0.04, 0.14, null], "900 K": [-0.3, -0.11, 0.11, null]}, "conductivity_mass_in_electron_masses": {"300 K": [0.5, 0.5, 0.52, null], "600 K": [0.51, 0.51, 0.53, null], "900 K": [0.52, 0.53, 0.54, null]}, "seebeck_mass_in_electron_masses": {"300 K": [0.49, 0.49, 0.5, null], "600 K": [0.49, 0.49, 0.5, null], "900 K": [0.5, 0.5, 0.5, null]}, "highest_power_factor_over_relaxation_time_1e10_W_per_m_K2_s": {"300 K": 2.9, "600 K": 8.0, "900 K": 14}, "doping_at_that_power_factor_per_cm3": {"300 K": 3e+19, "600 K": 9e+19, "900 K": 2e+20}, "seebeck_coefficient_at_that_power_factor_microvolt_per_K": {"300 K": -130, "600 K": -132, "900 K": -135}, "gap_of_these_bands_eV": 6.28}, "structure": {"cell": {"a": 5.039, "c": 11.272}, "sites": [["Al", "3a", 0.458, 0, "1/3"], ["As", "3b", 0.456, 0, "5/6"], ["O", "6c", 0.1094, 0.7024, 0.2807], ["O", "6c", 0.1185, 0.7143, 0.7864]], "relaxed_in": "r²SCAN", "starting_structure": "a measured one from the Crystallography Open Database"}, "ground_state": {"method": "r²SCAN", "program": "dft", "energy_above_hull_meV_per_atom": 0, "magnetic_order": "none"}, "notes_on_the_results": {"notes": ["The bands are r²SCAN's, corrected by a fit to HSE06's own levels at 37 k-points. Near the edges the fit misses a point that is left out of it by about 3 meV, on average.", "The bands have a gap of 6.28 eV, against a gap of 5.02 eV in r²SCAN with spin–orbit coupling.", "Within 0.3 eV of their bottom, the conduction bands have minima at Γ (one valley).", "The sums count the calculated bands' states within 1.2 eV of the band edges, with BoltzTraP2's limit on the Fermi function's argument (fd._FD_XMAX) set to 60. For the second set, our script finds the mean squared velocity at each energy in bins of 0.005 meV, on up to eight randomly shifted k-meshes.", "BoltzTraP2 interpolated the bands from 217 k-points that symmetry leaves distinct, and misses further points near the edges by about 1 meV. The crystal's lattice planes lie up to 11.3 Å apart, so each k-point near a band edge was put on a line of 12 across the zone, at right angles to those planes. As a check, the sums were repeated with lines of half as many, and with a Fourier series that is smoother from one line to the next, each time with other random shifts. That changes the given tables of Seebeck coefficients and conductivities by 5% or less, with a coefficient's size taken as at least 86 μV/K and at most 500. Any that it changes by over 5%, or doesn't give, is null, as is an axis's coefficient wherever its conductivity is. So is any mass or power factor that rests on one, or itself changes by over 10%, or whose best doping isn't settled.", "A Seebeck coefficient is also null where the Fermi level would lie over 0.5 eV beyond the gap, which wasn't calculated."]}, "run_times": {"this_property": ["r²SCAN+SOC single point with band energies, 8 runs (18 atoms, 50 k-points): from 12 s (bands at 9 k-points) to 1.8 min (bands at 75 k-points) on 16 vCPUs, summing to 5.5 min.", "Gaussian-process model of a hybrid's correction to the bands, 3 runs: 1 to 2 s each on 4 vCPUs, summing to 4 s.", "HSE06+SOC single point with band energies, 3 runs (18 atoms, 36 k-points, light settings): from 2.0 min (bands at 9 k-points) to 3.1 min (bands at 12 k-points) on 32 vCPUs (AMD EPYC), summing to 7.8 min.", "BoltzTraP2, band interpolation and Boltzmann transport, 3 runs (18 atoms, 34 bands): from 39 s (142 irreducible k-points) to 61 s (217 irreducible k-points) on 4 vCPUs (AMD EPYC), summing to 2.4 min.", "BoltzTraP2, band interpolation and search for valleys (18 atoms, 34 bands, 73 irreducible k-points): 4 s on 4 vCPUs (AMD EPYC).", "Together these used 5.8 vCPU-hours."]}}